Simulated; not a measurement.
{"formula": "C14H8O3", "space_group": "C2/c", "property": "electric field gradients and quadrupole couplings", "method": {"name": "r²SCAN+rVV10", "program": "dft", "known_error": "In our tests on 74 crystals, 83 quadrupole couplings of various elements lay typically 10% from the measured ones, and within 25% four times in five, though small ones can be far off."}, "notes": ["The gradients are for atoms at rest. Vzz is the tensor's principal value of largest size. A coupling is the size of eQVzz/h, for the isotope's tabulated quadrupole moment Q (Stone, IAEA, INDC(NDS)-0833, 2021). A site's number counts its element's sites in the structure's order.", "Our tests had no ²H. Where water or a CH₃, NH₃ or NH₄ group turns, a measured coupling is an average, and can be far smaller.", "The remaining notes are on the crystal's structure and ground state.", "In a crystal of molecules, the gap in r²SCAN+rVV10 was typically 35 to 45% narrower than by G₀W₀ in our tests."], "caution": "Some of these results are doubtful; see the notes after them.", "values": {"sites": {"C1": {"Vzz_1e21_V_per_m2": 3.19, "asymmetry": 0.11}, "C2": {"Vzz_1e21_V_per_m2": 2.88, "asymmetry": 0.03}, "C3": {"Vzz_1e21_V_per_m2": 1.15, "asymmetry": 0.47}, "C4": {"Vzz_1e21_V_per_m2": 3.98, "asymmetry": 0.22}, "C5": {"Vzz_1e21_V_per_m2": 1.33, "asymmetry": 1.0}, "C6": {"Vzz_1e21_V_per_m2": -3.93, "asymmetry": 0.45}, "C7": {"Vzz_1e21_V_per_m2": 2.63, "asymmetry": 0.26}, "C8": {"Vzz_1e21_V_per_m2": 3.73, "asymmetry": 0.08}, "H1": {"Vzz_1e21_V_per_m2": 2.77, "asymmetry": 0.04, "isotope": "2H", "quadrupole_coupling_size_MHz": 0.191, "highest_NQR_line_MHz": 0.145}, "H2": {"Vzz_1e21_V_per_m2": 2.79, "asymmetry": 0.04, "isotope": "2H", "quadrupole_coupling_size_MHz": 0.193, "highest_NQR_line_MHz": 0.147}, "H3": {"Vzz_1e21_V_per_m2": 2.86, "asymmetry": 0.04, "isotope": "2H", "quadrupole_coupling_size_MHz": 0.197, "highest_NQR_line_MHz": 0.15}, "H4": {"Vzz_1e21_V_per_m2": 2.79, "asymmetry": 0.06, "isotope": "2H", "quadrupole_coupling_size_MHz": 0.193, "highest_NQR_line_MHz": 0.148}, "O1": {"Vzz_1e21_V_per_m2": 15.1, "asymmetry": 0.01, "Vzz_axis": "at 26° to its shortest bond (to C)", "isotope": "17O", "quadrupole_coupling_size_MHz": 9.34, "highest_NQR_line_MHz": 2.8}, "O2": {"Vzz_1e21_V_per_m2": -14.6, "asymmetry": 0.03, "Vzz_axis": "at 89° to its shortest bond (to C)", "isotope": "17O", "quadrupole_coupling_size_MHz": 9.07, "highest_NQR_line_MHz": 2.72}}}, "structure": {"cell": {"a": 14.308, "b": 9.513, "c": 7.502, "beta": 116.03}, "sites": [["C", "4e", 0, 0.0135, 0.25], ["C", "4e", 0, 0.8668, 0.25], ["C", "8f", 0.0531, 0.3669, 0.8445], ["C", "8f", 0.08, 0.2143, 0.8913], ["C", "8f", 0.085, 0.0819, 0.401], ["C", "8f", 0.0843, 0.2345, 0.4038], ["C", "8f", 0.1632, 0.1456, 0.0395], ["C", "8f", 0.1648, -0.0023, 0.0422], ["H", "8f", 0.0482, 0.4211, 0.9686], ["H", "8f", 0.1132, 0.422, 0.8192], ["H", "8f", 0.2295, 0.0567, 0.6583], ["H", "8f", 0.2265, 0.2021, 0.1555], ["O", "4e", 0, 0.3, 0.25], ["O", "8f", 0.1477, 0.3112, 0.5247]], "relaxed_in": "r²SCAN+rVV10", "starting_structure": "a measured one from the Crystallography Open Database"}, "ground_state": {"method": "r²SCAN+rVV10", "program": "dft", "energy_above_hull_meV_per_atom": 193, "magnetic_order": "none"}, "notes_on_the_results": {"notes": ["By Löwdin's projections, O1's p orbital along the axis of Vzz holds 1.27 electrons, and the two across it 1.71 each on average; O2's p orbital along the axis of Vzz holds 1.80 electrons, and the two across it 1.47 each on average. These counts move charge from anions to cations, so they compare only between sites with like neighbours, and to about 0.03 electron. In our tests such counts followed large changes of a gradient, but not always those of about 10%.", "Where the asymmetry is near 1, Vzz's sign and axis say little.", "The remaining notes are on the crystal's structure and ground state.", "Its volume ends 7% smaller than in the measured structure from which it began. The calculation leaves out thermal and zero-point expansion."]}, "run_times": {"this_property": ["r²SCAN+rVV10 single point with electric field gradients (50 atoms, 80 k-points): 14 s on 16 vCPUs (AMD EPYC).", "r²SCAN+rVV10 single point (50 atoms, 80 k-points): 22 s on 16 vCPUs (AMD EPYC).", "Together these used 9.6 vCPU-minutes."]}}